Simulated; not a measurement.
{"formula": "NaMnBrCl2", "space_group": "Cmcm", "property": "magnetic ground state among collinear orders", "method": {"name": "r²SCAN+U (U = 1.7 eV on Mn)", "program": "dft", "known_error": "On oxides and halides with a U in our tests, it told rightly whether a magnet has a net moment or is an antiferromagnet in 158 of 184, missed measured ordered moments by 0.3 μB on average, and gave an order to 10 of 11 that really have none. Its competing phases and elements may have used any of our builds. Put on one zero, their energies agreed within 0.13 meV per atom in nine of ten, but about one magnetic run in fifty ended in another state."}, "notes": ["The moments are spins alone, and a site's is that within a sphere whose radius is about 0.4 of its atom's shortest bond.", "In our tests on five chlorides and bromides, the gap in r²SCAN with a U was up to 1.5 eV too narrow."], "caution": "Some of these results are doubtful; see the notes after them.", "structure": {"cell": {"a": 3.739, "b": 12.509, "c": 9.926}, "sites": [["Na", "4c", 0, 0.2341, 0.25], ["Mn", "4a", 0, 0, 0], ["Br", "4c", 0, 0.9134, 0.25], ["Cl", "8f", 0, 0.3697, 0.5647]], "relaxed_in": "r²SCAN+U (U = 1.7 eV on Mn)", "starting_structure": "a calculated one from the Alexandria database"}, "values": {"magnetic_order": "antiferromagnetic", "kind_of_order_is_decided_in_this_method": true, "net_moment_μB_per_formula_unit": 0.0, "site_moments_μB": {"Mn": [4.51, -4.51], "Cl": [0.05, -0.05]}, "list_of_orders": [{"order": "the ground state's order (spins opposed in none of the Mn–Mn pairs at 3.74 Å, all at 4.96 Å and none at 6.53 Å)", "energy_meV_per_magnetic_atom": -7.7}, {"order": "spins opposed in none of the Mn–Mn pairs at 3.74 Å, all at 4.96 Å and all at 6.53 Å", "energy_meV_per_magnetic_atom": -7.6}, {"order": "spins opposed in half of the Mn–Mn pairs at 3.74 Å, all at 4.96 Å and 3/4 at 6.53 Å", "energy_meV_per_magnetic_atom": -7.0}, {"order": "spins opposed in all of the Mn–Mn pairs at 3.74 Å, all at 4.96 Å and half at 6.53 Å", "energy_meV_per_magnetic_atom": -5.9}, {"order": "parallel spins", "energy_meV_per_magnetic_atom": 0}]}, "ground_state": {"method": "r²SCAN+U", "program": "dft", "energy_above_hull_meV_per_atom": 32}, "notes_on_the_results": {"notes": ["By their coarse meshes of k-points, the list's energies can be several meV off.", "Spins are parallel out to 3.74 Å, and opposed in all of the Mn–Mn pairs at 4.96 Å and in all at 6.21 Å. The spins form alternating (001) layers, 5.0 Å apart.", "This is the lowest state found from ten collinear starts. The list's distances and energies, per Mn, are from rougher runs with fewer k-points, on the structure relaxed from parallel spins. With the full k-points, and relaxed only where that promised a gain, this state lies 7.7 meV per Mn below parallel spins. Relaxing this order promised next to no gain, so its structure is the one to which the parallel start relaxed. The list leaves out further states, from −4.0 up."]}}